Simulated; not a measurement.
{"formula": "Cd2ZnO3", "space_group": "Imm2", "property": "point defect", "of": {"defect": "Zn on Cd's site"}, "method": {"name": "HSE06 supercell at one k-point, with the atoms held where r²SCAN left them after a search in PBEsol, and corrected for its size", "program": "VASP 6.6.1, with our DFT code for the band gap and the permittivities, and pydefect 0.10.1 for the correction"}, "notes": ["Charges from +2 to −2 were calculated, in a supercell of 54 atoms whose images lie 10.3 Å apart. There, at one mean-value k-point, away from Γ, VASP relaxed 17 defect structures with PBEsol, and then, with r²SCAN, the best at each charge that the defect held. A relaxation stops, often at its first step in the second functional, once it is predicted to gain under 4 meV more in the first or 8 meV in the second, and that gain is counted. One that runs out of steps may have up to 50 meV left. The size correction (after Kumagai and Oba) uses a static permittivity of 11.1 to 11.8 by axis, from our DFT code's perturbation theory with r²SCAN. That functional gives this crystal a direct gap of only 0.23 eV, so the permittivity is a rough one, from a coarse k-mesh that avoids the points of high symmetry.", "VASP then ran HSE06 on one of the defect's structures and on the perfect cell, with the atoms held. Those are the states that were stable in r²SCAN or might become so, and the hybrid hasn't tested any other charge. The valence-band top is the perfect cell's highest level, moved by r²SCAN's step from its k-point to the true top, and the gap of 1.3 eV is HSE06's by our DFT code.", "An electron that might trap itself beside it wasn't sought. Only the nearest neighbours are listed, so longer bonds may be left out.", "The remaining notes are on the crystal's structure and ground state.", "The gap of an oxide of Zn, Cd, In or tetravalent Sn in r²SCAN is often half the real one."], "structure": {"cell": {"a": 3.42, "b": 10.414, "c": 4.924}, "sites": [["Cd", "4d", 0, 0.3369, 0], ["Zn", "2a", 0, 0, 0.0044], ["O", "2b", 0, 0.5, 0.7157], ["O", "4d", 0, 0.1548, 0.7773]], "relaxed_in": "r²SCAN", "starting_structure": "a calculated one from the Alexandria database"}, "values": {"host_band_gap_eV": 1.26, "stable_charges": [0], "transition_levels": []}, "ground_state": {"method": "r²SCAN", "program": "our DFT code", "energy_above_hull_meV_per_atom": 77, "magnetic_order": "none"}, "notes_on_the_results": {"notes": ["The defect is neutral at every Fermi level, with no level found in the gap. No positive state was found to be stable in the gap. No negative state was found to be stable in the gap.", "Counting from the valence-band top, the study from r²SCAN's energies, in the same gap, has no level in the gap.", "At a charge of 0, it has 4 O at 2.00 to 2.03 Å, where Cd had 4 O at 2.19 Å."], "on_the_method": {"known_error": "This sort of defect wasn't checked systematically, but donors' levels deeper than 0.1 eV were 0.3 eV from measured ones on average, and anion vacancies' 0.5 eV."}}, "run_times": {"this_property": ["Our DFT code, r²SCAN single point (6 atoms, 120 k-points): 5 s on 4 vCPUs (Intel Xeon 6975P-C).", "Our DFT code, HSE06 single point (6 atoms, 243 k-points): 35 s on 16 vCPUs (AMD EPYC).", "Our DFT code, r²SCAN single point with band energies (6 atoms, 243 k-points, bands at 4 k-points): 11 s on 4 vCPUs (Intel Xeon 6975P-C).", "Our DFT code, r²SCAN DFPT permittivity and Born charges with their ground state (6 atoms, 135 k-points): 6.2 min on 4 vCPUs (AMD EPYC 7R32).", "Our DFT code, r²SCAN DFPT Γ-point phonons with their ground state (6 atoms, 135 k-points): 12 min on 4 vCPUs (Intel Xeon 6975P-C).", "pydefect, finite-size charge corrections, 15 runs: 2 to 3 s each on 4 vCPUs (AMD EPYC), summing to 33 s.", "Its runs, timed or not, include those on the perfect crystal, and the semilocal search for the defect's structures."]}}